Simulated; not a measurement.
{"formula": "Nb2C", "space_group": "Pnma", "property": "plasma frequency and Fermi velocity", "method": {"name": "r²SCAN", "program": "The DFT code and BoltzTraP2 26.3.1", "known_error": "In our tests on 28 metals, its plasma frequencies missed the measured ones by 13% in the median and were mostly too high, most of all in the magnets Fe and FeSn, at 1.7 and 2.6 times the measured."}, "notes": ["BoltzTraP2 interpolated the bands from 1440 irreducible k-points. The sums over the Fermi surface are at 300 K, without spin–orbit coupling. The plasma frequency is Drude's, unscreened. All electrons are taken to have one mean free path λ, which isn't calculated. Correlations that make electrons heavier are left out."], "caution": "Some of these results are doubtful; see the notes after them.", "values": {"plasma_frequency_eV": 2.24, "rms_fermi_velocity_1e5_m_per_s": 3.67, "resistivity_times_mean_free_path_1e-16_ohm_m2": 39.4, "lowest_plasma_frequency_eV": 2.08, "highest_plasma_frequency_eV": 2.51, "resistivity_times_mean_free_path_along_best_axis_1e-16_ohm_m2": 32.0, "resistivity_times_mean_free_path_along_worst_axis_1e-16_ohm_m2": 44.8}, "structure": {"cell": {"a": 10.973, "b": 3.093, "c": 4.976}, "sites": [["Nb", "4c", 0.0461, 0.25, 0.246], ["Nb", "4c", 0.2033, 0.25, 0.7348], ["C", "4c", 0.3756, 0.25, 0.4902]], "relaxed_in": "r²SCAN", "starting_structure": "a calculated one from the Materials Project"}, "ground_state": {"method": "r²SCAN", "program": "dft", "energy_above_hull_meV_per_atom": 0, "magnetic_order": "none"}, "notes_on_the_results": {"notes": ["The plasma frequency is 2.51 eV along c, 2.10 along a and 2.08 along b, with a root mean square of 2.24.", "The resistivity times λ is 32.0 × 10⁻¹⁶ Ω m² along c, 44.4 along b and 44.8 along a, with a harmonic mean of 39.4.", "These figures aren't quite converged: between the two densest k-meshes that were used, the lowest, the middle and the highest plasma frequency differ by 0.07, 0.12 and 0.10 eV, and their root mean square by 4%."]}, "run_times": {"this_property": ["r²SCAN single point with band energies, 7 runs (12 atoms, 264 k-points): from 5 s (bands at 88 k-points) to 74 s (bands at 1,440 k-points) on 16 vCPUs, summing to 2.7 min.", "BoltzTraP2, band interpolation and Boltzmann transport, 4 runs (12 atoms, 8 bands): from 4 s (88 irreducible k-points) to 16 s (1,440 irreducible k-points) on 4 vCPUs (AMD EPYC), summing to 30 s.", "Together these used 45 vCPU-minutes."]}}